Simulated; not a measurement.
{"formula": "CaCdSnO4", "space_group": "Imma", "property": "spin–orbit splittings at the band edges", "method": {"name": "r²SCAN with spin–orbit coupling", "program": "dft", "known_error": "In our tests on 11 semiconductors with no atom heavier than tellurium, r²SCAN's split-off energies were typically 5% under the measured ones (in Carrier and Wei, arXiv:cond-mat/0403409), while its gaps are usually too narrow, and its spin splittings have had only one test against measurement (Sakano et al., arXiv:1205.3005)."}, "notes": ["The bands, and so the gap, were made self-consistent with spin–orbit coupling, with no atom moved.", "The crystal has an inversion, which with time reversal keeps every level twofold, so no band's spins are split.", "Coordinates of k are in the reciprocal axes of the conventional cell.", "The remaining notes are on the crystal's structure and ground state.", "The gap of an oxide of Zn, Cd, In or tetravalent Sn in r²SCAN is often half the real one."], "values": {"r²SCAN_gap_without_the_coupling_eV": 2.01, "r²SCAN_gap_with_the_coupling_eV": 2.01, "valence_top_at": "zone-boundary point k = (0.5, 0, 0.5)", "conduction_bottom_at": "Γ", "valence_spin_splitting_meV": 0, "valence_spin_splitting_coefficient_α_eV_Å": 0, "conduction_spin_splitting_meV": 0, "conduction_spin_splitting_coefficient_α_eV_Å": 0}, "structure": {"cell": {"a": 6.405, "b": 6.526, "c": 9.634}, "sites": [["Ca", "4e", 0, 0.25, 0.6128], ["Cd", "4a", 0, 0, 0], ["Sn", "4c", 0.25, 0.25, 0.25], ["O", "8h", 0, 0.0353, 0.2478], ["O", "8i", 0.2418, 0.25, 0.0382]], "relaxed_in": "r²SCAN", "starting_structure": "a calculated one from the Alexandria database"}, "ground_state": {"method": "r²SCAN", "program": "dft", "energy_above_hull_meV_per_atom": 54, "magnetic_order": "none"}, "notes_on_the_results": {"notes": ["Without the coupling, neither edge is a threefold level that lies clear of the other bands, so no split-off energy is given."]}, "run_times": {"this_property": ["r²SCAN+SOC single point with band energies (14 atoms, 48 k-points, with a search for the band edges over many further k-points): 13 s on 16 vCPUs (Intel Xeon)."]}}